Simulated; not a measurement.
{"film": "amorphous In–Zn oxide (In:Zn = 5:1)", "defect": "one H in an oxygen vacancy", "method": "Plane-wave PAW DFT in VASP 6.6.1, with the potentials In_d, Ga_d_GW, Zn, O and H, at 450 eV, in a periodic amorphous cell of about 72 metal atoms, made self-consistent at the one k-point (¼, ¼, ¼). Each run begins with a rough one in PBEsol, which in a charged cell gives a BRMIX warning, as it starts from neutral atoms. Every run is a single point at a structure that r²SCAN relaxed in our DFT code, in a cell that a learned potential had quenched. A defect's structure is a minimum from a search about one site. It needn't be the lowest there, nor its charge the stable one. The cell has one defect for about 100 O, and a uniform background cancels any charge. Its O are matched to the perfect film's by the least movement, which also names any vacant site, and a distance from the defect is from the nearest of that site and its H. r²SCAN and LAK are meta-GGAs, and HSE06 is a screened hybrid. A shift is a core electron's binding energy, as XPS sees it, less its element's mean in the perfect cell. An initial-state shift has no hole, and is that of the depth of r²SCAN's 1s level, for the metals too. A shift with the hole comes from the cost in total energy of taking an electron from one atom's O 1s, In 3d, Ga 2p or Zn 2p shell and out of the cell, while the valence electrons relax, without spin, and the atoms and the other core electrons are held. That cost less the 1s level's depth is set against its mean over eight O, or two atoms of that metal, drawn at random from the perfect cell, and the difference is added to the initial-state shift. A defect's cell is aligned with the perfect one on the levels of the half of the atoms that lie furthest from the defect. The atoms described are any hydroxyl's O, the nearest metal to any H on metal and, where electrons are trapped, the nearby metal or pair of metals whose spheres gain most s electrons in r²SCAN. Beside an H, those must also match the metals that hold the electrons in our DFT code. If that leaves no O or no metal, the most changed one is added, which is that within 4 Å whose 1s level the defect moves most, up or down. In, Ga and Zn count as bonded to O within 2.65, 2.35 and 2.5 Å, and to H within 2.45, 2.2 and 2.25, and H to O within 1.3.", "film's_making": "The film is modelled by 7 cubic, periodic and stoichiometric cells of 174 atoms, with no surface and no hydrogen of their own. A learned potential cooled each from a melt, at 30 K/ps from 1,900 to 700 K, at no pressure. Most compositions were cooled more slowly, but those like this one then tend to crystallise. 1 more of this film's cells was dropped for beginning to crystallise. r²SCAN relaxed the cells to zero pressure, though a cube keeps a shear stress of about 1 GPa, and aged them: it put a vacancy (neutral, and +2) or a proton at each O, or a hydride beside each metal atom, relaxed, undid that and relaxed again, and kept any form that was over 0.04 eV lower with no O–O or metal–metal bond. A wider search can still find lower ones. A sputtered or ALD film isn't made so, and its structure may differ.", "known_errors": "An initial-state shift can have the wrong sign beside a defect: in our first 450 or so defects, r²SCAN's hole added 0.4 to 1.0 eV at a hydroxyl, and took 0.3 to 1.0 eV from a metal with trapped electrons, 0.2 ± 0.1 from a hydride's metal and 0.1 ± 0.2 from an O beside a vacancy. Beside a charged defect that was alone, with no free carriers, the shifts would be roughly 0.2 eV higher for each positive charge and lower for each negative one, which can be 100% of them, and that isn't added. The few drawn atoms leave the zero of the shifts with a hole unsure by about 0.04 eV, or 8% of a shift of 0.5 eV. In five defects' cells, a cutoff of 600 eV or four k-points moved r²SCAN's shifts by at most 0.01 eV, or 2% of their mean size. Between gases, such shifts were within about 5% of those of PySCF with all electrons, though each metal had only two or three gases. No larger cell was tried, and no second code has repeated a film.", "lab_check": "Against hydroxyls' measured O 1s shifts in eight crystalline hydroxides and oxyhydroxides, r²SCAN's were 14% (0.16 eV) off on average, mostly too small, which passes our bar of 25%. LAK's and HSE06's were 12% off. In amorphous InGaZnO₄, ZnGa₂O₄ and ZnAl₂O₄, seven separations of O 1s from a metal's line, less the same in that metal's own oxide, were 92% (0.23 eV) off in r²SCAN, which misses that bar, though the sources themselves scatter by 0.1 to 0.3 eV. The shifts of metal–metal bonds in GaSe and InSe had the right sign and were 33% too small, but are too few for a test. No shift at a vacancy or a hydride was checked.", "series": "XPS shifts: single H atoms in oxygen vacancies in amorphous In–Zn oxide (In:Zn = 5:1)", "cell": {"name": "cell 2, site 136", "atoms_with_no_defect": "In60 Zn12 O102", "side_Å": 13.31, "film's_density_g/cm³": 6.63}, "charge": "−1", "hydrogen_is": "H on metal", "metals_about_the_vacant_site_in_the_perfect_film": "In4", "atoms_within_4_Å_of_the_defect_or_described_below,_by_their_numbers_in_this_cell,_xyz_in_Å": "the vacant site: 0.43 0.57 0.45; H 173: 0.00 0.00 0.00; In 6: -0.60 0.40 -1.60; In 49: -0.74 0.96 1.85; In 59: 1.97 1.35 1.45; O 101: -1.22 -1.67 -1.88; In 50: 2.37 -1.00 -1.10; O 116: 1.48 0.48 -2.38; O 79: 1.89 -2.07 0.67; O 107: 3.30 0.61 0.06; O 172: -0.98 3.15 0.99; O 128: -2.42 1.51 -1.08; O 110: 2.01 3.03 -0.43; O 138: -1.11 -1.10 2.70; O 72: -2.86 0.74 1.51; O 167: 2.73 0.11 3.08; O 103: -0.30 2.99 -2.14; O 163: 2.10 3.14 2.51; Zn 68: 1.62 2.61 -2.41; Zn 60: -2.94 -1.14 1.99; In 18: 0.34 4.25 -0.32; O 129: 1.66 -2.68 -2.12; Zn 64: 1.28 -3.60 -0.40; O 121: -1.44 0.56 -3.51; O 165: -0.59 1.33 4.08; In 8: -0.39 -3.08 2.39; O 150: -3.27 -2.19 0.34; In 12: -1.96 -3.36 -0.88; O 75: -0.48 -3.93 0.52", "about_this_form": ["In r²SCAN this form's highest filled level lies over the conduction edge or within 0.3 eV of it, so in a larger cell the band may take its electrons.", "Its H is bonded as at charge +1, and metals nearby trap the two further electrons. Except in Ga-rich films with no In, such forms nearly always lie over their site's form at +1 in HSE06, even with the Fermi level at the conduction edge."], "atoms": [{"line": "O 1s of atom 110", "is": "the most changed O within 4 Å", "neighbours_(and_how_many_O_each_metal_has)": "Zn at 2.06 Å (5 O), In at 2.07 Å (5 O), In at 2.13 Å (5 O), In at 2.52 Å (4 O)", "from_the_defect_Å": 3.06, "in_the_perfect_film": "Zn at 2.12 Å (5 O), In at 2.14 Å (5 O), In at 2.15 Å (5 O), In at 2.29 Å (5 O)", "moved_from_there_Å": 0.18, "initial-state_shift_in_r²SCAN_eV": -0.31, "of_which_the_change_from_the_perfect_film_eV": -0.48, "shift_with_the_hole_eV": {"r²SCAN": -0.37, "LAK": -0.39, "HSE06": -0.43}}, {"line": "In 3d of atom 6", "is": "the nearest metal to an H on metal", "neighbours": "O at 2.10, 2.17, 2.20 and 2.23 Å; H at 1.75 Å; nearest metal In at 3.02 Å", "from_the_defect_Å": 1.75, "in_the_perfect_film": "O at 2.13, 2.17, 2.18, 2.18, 2.19 and 2.20 Å; nearest metal In at 2.89 Å", "moved_from_there_Å": 0.43, "initial-state_shift_in_r²SCAN_eV": 0.01, "of_which_the_change_from_the_perfect_film_eV": 0.18, "shift_with_the_hole_eV": {"r²SCAN": -0.33, "LAK": -0.35, "HSE06": -0.4}}, {"line": "In 3d of atom 49", "is": "a metal with a share of the trapped electrons", "neighbours": "O at 2.16, 2.26, 2.26 and 2.37 Å; H at 2.21 Å; nearest metal In at 2.77 Å", "from_the_defect_Å": 1.86, "in_the_perfect_film": "O at 2.07, 2.10, 2.12, 2.19 and 2.27 Å; nearest metal Zn at 2.94 Å", "moved_from_there_Å": 0.25, "s_electrons_gained_in_r²SCAN": 0.12, "initial-state_shift_in_r²SCAN_eV": 0.53, "of_which_the_change_from_the_perfect_film_eV": 0.17, "shift_with_the_hole_eV": {"r²SCAN": -0.2, "LAK": -0.24, "HSE06": -0.26}}, {"line": "In 3d of atom 59", "is": "a metal with a share of the trapped electrons", "neighbours": "O at 2.06, 2.08, 2.19 and 2.52 Å; nearest metal In at 2.77 Å", "from_the_defect_Å": 2.0, "in_the_perfect_film": "O at 2.02, 2.05, 2.22, 2.22 and 2.29 Å; nearest metal In at 3.28 Å", "moved_from_there_Å": 0.48, "s_electrons_gained_in_r²SCAN": 0.1, "initial-state_shift_in_r²SCAN_eV": 0.01, "of_which_the_change_from_the_perfect_film_eV": -0.08, "shift_with_the_hole_eV": {"r²SCAN": -0.69, "LAK": -0.77, "HSE06": -0.77}}], "other_atoms_within_4_Å": {"columns": "the atom (and its neighbours), its distance from the defect in Å, its initial-state shift in r²SCAN, and the change in that from the perfect film, in eV", "rows": ["O 101 (In3Zn, was In4) 2.79 -0.38 -0.01", "In 50 (5 O, was 6 O) 2.80 -0.12 -0.03", "O 116 (In3Zn) 2.85 0.04 0.17", "O 79 (In2Zn, was In3Zn) 2.88 -0.22 -0.40", "O 107 (In4, was In3) 2.90 -0.12 0.34", "O 172 (In4) 2.99 0.20 -0.19", "O 128 (In4) 3.06 -0.50 -0.37", "O 138 (In2Zn2) 3.12 0.17 0.11", "O 72 (In2Zn2) 3.31 0.37 -0.01", "O 167 (In3) 3.53 -0.28 -0.15", "O 103 (In3Zn, was In4Zn) 3.62 -0.47 -0.30", "O 163 (In3) 3.69 -0.35 -0.39", "Zn 68 (5 O) 3.71 0.05 -0.10", "Zn 60 (4 O) 3.73 0.08 0.06", "In 18 (5 O) 3.76 -0.05 -0.42", "O 129 (InZn2) 3.80 -0.60 -0.15", "Zn 64 (4 O) 3.84 -0.39 -0.28", "O 121 (In4) 3.84 -0.10 -0.15", "O 165 (In3Zn) 3.84 0.41 -0.14", "In 8 (5 O, was 6 O) 3.92 0.05 0.11", "O 150 (In3Zn) 3.95 -0.28 0.00", "In 12 (6 O) 3.99 -0.71 -0.09", "O 75 (In3Zn) 4.00 0.14 0.13"]}, "initial-state_shifts_in_r²SCAN_of_the_cell's_101_O": {"mean_change_from_the_perfect_film_of_the_17_within_4_Å_eV": -0.12, "greatest_eV": {"here": 0.69, "at_the_same_sites_in_the_perfect_film": 0.62}, "number_over_+0.8_eV": {"here": 0, "at_the_same_sites_in_the_perfect_film": 0}}, "rough_addition_to_the_shifts_beside_the_defect_if_it_were_alone,_with_no_background_or_free_carriers,_as_a_point_charge_in_the_film's_calculated_static_permittivity_eV": -0.16, "mean_seconds_for_one_hole_on_16_vCPUs,_with_the_last_two_starting_from_r²SCAN's_orbitals": {"the start in PBEsol": 208, "r²SCAN": 329, "LAK": 518, "HSE06": 2069}, "run_times": ["r²SCAN ground state, with core levels and field gradients, in VASP, 2 runs (174 atoms): 627 to 698 s each on 16 vCPUs (AMD EPYC).", "single points with a core hole in r²SCAN, then LAK, then HSE06, in VASP, 4 runs (174 atoms): 2,386 to 4,237 s each on 16 vCPUs (AMD EPYC, Intel Xeon).", "LAK ground state, with core levels and field gradients, in VASP (174 atoms): 797 s on 16 vCPUs (Intel Xeon).", "HSE06 ground state, with core levels and field gradients, in VASP (174 atoms): 3,259 s on 16 vCPUs (AMD EPYC)."]}